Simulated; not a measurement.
{"formula": "MgCo2Al9", "space_group": "P6/mmm", "property": "relaxed structure and formation energy", "method": {"name": "r²SCAN", "program": "dft", "known_error": "On alloys and other crystals with few anions or none in our tests, it missed measured formation enthalpies by 0.05 eV per atom and volumes by 1.5% on average. Its competing phases and elements may have used any of our builds. Put on one zero, their energies agreed within 0.13 meV per atom in nine of ten, but about one magnetic run in fifty ended in another state."}, "notes": ["A learned potential took the relaxation's first steps, and DFT finished it. No distortion of lower symmetry was looked for, except any that an order of spins or orbitals brings, so the crystal may be unstable against one.", "The hull is built from a list of measured and predicted phases of these elements, in the same method. Most of those were relaxed by a learned potential and then loosely by DFT, which in a few left the potential's cell as it was.", "In our tests the cohesive energies of 22 transition metals missed by 0.4 eV per atom on average, and a compound carries its elements' errors in proportion.", "The states at the Fermi level are averaged over about 0.1 eV.", "A label such as Al1 counts that element's sites, in the structure's order.", "The formation energy is relative to hcp Mg, ferromagnetic fcc Co (lower in r²SCAN than its usual form) and fcc Al.", "Our list of phases has no other structure of this formula, so none was compared.", "r²SCAN puts the magnetic metals Cr, Fe and Co too low in energy beside many of their compounds, so one that has been made can seem unstable, most of all where that element is among its competing phases. In our tests, the formation energies of CoSb, Co₂P, Zr₂Co, HfCo₂, FeGe, FeSi and Cr₃Si lay about 0.1 to 0.2 eV per atom above measured ones, but those of Pt's alloys with Cr or Fe (CrPt₃, FePt, FePt₃ and Fe₃Pt) lay about as far below."], "values": {"formation_energy_eV_per_atom": -0.205, "energy_above_hull_meV_per_atom": 55, "cohesive_energy_eV_per_atom": 3.83, "band_gap_eV": 0.0, "states_at_fermi_level_per_eV_per_atom": 0.27, "unenhanced_sommerfeld_coefficient_mJ_per_K2_per_mol_of_atoms": 0.63, "density_g_per_cm3": 3.21, "volume_Å3_per_atom": 16.62, "magnetic_order": "none", "dimensions_of_bonding": 3, "is_polar": false, "nearest_neighbours_Å": {"Co–Al": 2.28, "Mg–Al": 3.41}, "neighbours": {"Mg": "12 Al at 3.41 Å and 2 Mg at 3.69 Å", "Co": "9 Al (3 at 2.28 and 6 at 2.51 Å) [tricapped trigonal prism]", "Al1": "2 Co at 2.28 Å (180° apart) and 8 Al at 2.76 Å", "Al2": "2 Co at 2.51 Å (95° apart), 8 Al (4 at 2.76, 2 at 2.86 and 2 at 2.94 Å) and 2 Mg at 3.41 Å"}, "shortest_distances_of_other_pairs_Å": {"Co–Co": 3.69}, "lowest_mixture_of_other_formulas": [{"formula": "Co2Al9", "space_group": "P2_1/c", "share_of_atoms": 0.917, "formation_energy_eV_per_atom": -0.283, "structure_is_from": "the Materials Project"}, {"formula": "Mg", "share_of_atoms": 0.083}], "energy_above_that_mixture_meV_per_atom": 55}, "structure": {"cell": {"a": 7.895, "c": 3.695}, "sites": [["Mg", "1a", 0, 0, 0], ["Co", "2c", "1/3", "2/3", 0], ["Al", "3f", 0.5, 0, 0], ["Al", "6m", 0.2094, 0.4188, 0.5]], "relaxed_in": "r²SCAN", "before_relaxation": {"source": "a guess, made by putting other elements into another crystal's structure, and relaxing or resizing it with learned potentials", "space_group": "P6/mmm", "cell": {"a": 7.977, "c": 3.529}, "sites": [["Mg", "1a", 0, 0, 0], ["Co", "2c", "1/3", "2/3", 0], ["Al", "3f", 0.5, 0, 0], ["Al", "6m", 0.2051, 0.4102, 0.5]]}}, "notes_on_the_results": {"notes": ["The relaxed crystal is itself among the listed phases, one built by analogy with a form of CaCo₂Al₉.", "No lower state came from starting with parallel or opposed spins."]}, "run_times": {"relaxation_and_ground_state": ["The learned potential PET-OMat, first guess at the structure, which DFT may not use (12 atoms): 8 s on 4 vCPUs (AMD EPYC).", "r²SCAN single point, 7 runs (12 atoms): from 8 s (250 k-points, light settings) to 15 s (250 k-points, spin-polarised, light settings) on 4 vCPUs (AMD EPYC), summing to 76 s.", "r²SCAN single point, 3 runs (24 atoms, spin-polarised, light settings): from 6 s to 13 s (both of those: 5×5×5 k-mesh) on 16 vCPUs, summing to 30 s.", "r²SCAN relaxation, 3 runs (12 atoms): from 8 s (250 k-points, 6 steps) to 14 s (275 k-points, 9 steps) on 16 vCPUs (AMD EPYC), summing to 30 s.", "r²SCAN single point with band energies (12 atoms, 275 k-points, bands at 132 k-points): 11 s on 16 vCPUs (Intel Xeon).", "Together these used 25 vCPU-minutes."]}}